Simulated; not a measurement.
{"formula": "K3Ho3NpS8", "space_group": "R-3m", "property": "refractive index and optical absorption", "method": {"name": "r²SCAN+rVV10 by independent particles, moved to HSE06's gap, without excitons, local fields, phonons or spin–orbit coupling", "program": "Our DFT code (and our DFT code for the ground state's spin–orbit coupling)", "known_error": "We have no test on magnets or with 4f electrons held in the core, and in our tests on 54 other crystals with direct gaps over 1.2 eV, it missed the refractive index measured below the gap by 3% on average."}, "notes": ["Spin–orbit coupling, which is left out, splits a partly filled f shell, and may change the gap and this spectrum markedly.", "The onsets share the error of HSE06's gap. We have no test on such magnets, and in our tests on four magnetic dioxides of actinides HSE06 missed the measured gap by 0.3 eV on average.", "The remaining notes are on the crystal's structure and ground state.", "Ho is calculated as trivalent, with its 4f electrons held in the core, so their moment and levels are left out. Its PAW file is pslibrary's, regenerated with an added f projector that was set by agreement with VASP.", "A partly filled 5f shell has several states in r²SCAN, and a calculation can end in one that is up to 0.1 eV per atom above the lowest, with another gap and another ranking of the magnetic orders.", "The ground state's moments on neptunium are the spins alone, without the orbital moments that spin–orbit coupling brings. The real moments on neptunium, and their order, may be quite different, or they may vanish.", "r²SCAN puts the filled 5f levels of neptunium too high and the empty ones too low, so the real gap may be much wider than r²SCAN's.", "With spin–orbit coupling a gap in r²SCAN+rVV10 is usually too narrow, so it needn't be nearer the real one than the gap without.", "r²SCAN+rVV10 can choose the wrong magnetic order, or give one to a crystal that really has none."], "caution": "Some of these results are doubtful; see the notes after them.", "values": {"refractive_index_at_long_wavelengths": 2.09, "electronic_permittivity": 4.36, "refractive_index_at_589_nm": 2.16, "refractive_index_at_589_nm_by_polarisation": {"across c": 2.22, "along c": 2.05}, "birefringence_at_long_wavelengths": 0.141, "birefringence_at_589_nm": 0.172, "abbe_number": 19, "onset_of_direct_absorption_at_1_per_μm_eV": 3.19, "onset_above_band_gap_eV": 0.21, "onset_of_direct_absorption_at_10_per_μm_eV": 4.06, "direct_absorption_at_589_nm_per_μm": 0, "efficiency_of_an_ideal_solar_cell_0.5_μm_thick_by_direct_absorption_percent": 1.3}, "structure": {"cell": {"a": 7.961, "c": 22.035}, "sites": [["K", "9d", 0.5, 0, 0.5], ["Ho", "9e", 0.5, 0, 0], ["Np", "3a", 0, 0, 0], ["S", "6c", 0, 0, 0.2662], ["S", "18h", 0.1653, 0.8347, 0.0663]], "relaxed_in": "r²SCAN+rVV10", "starting_structure": "a calculated one from the Alexandria database"}, "ground_state": {"method": "r²SCAN+rVV10", "program": "Our DFT code, and our DFT code for spin–orbit coupling", "energy_above_hull_meV_per_atom": 11, "magnetic_order_without_4f_moments": "antiferromagnetic", "kind_of_order_is_decided_in_this_method": false}, "notes_on_the_results": {"notes": ["Every transition is moved up by 1.51 eV, which makes the least direct gap 3.13 eV, as in HSE06. The band gap in HSE06 is 2.98 eV, and without phonons nothing is absorbed between the two.", "The transition across r²SCAN+rVV10's least direct gap is forbidden or nearly so: its Kane energy 2|p|²/m is under 0.01 eV. The first transition at that point whose mean Kane energy is 1 eV or more lies 2.11 eV higher.", "Some polarisation reaches 1 per μm at 3.14 eV, but from 3.55 to 3.77 eV none does, and only at 3.82 eV do they all. By axis, it is first reached at 3.16 eV across c and 3.79 eV along c. In between, the strongest absorption falls back to 0.00 per μm, at 3.66 eV.", "Up to 10 eV, the mean ε₂, smoothed by 0.1 eV, has peaks of 2.0 at 4.4 eV, 5.6 at 5.9 eV and 7.1 at 8.6 eV.", "The mean indices, the absorption, its onsets and the efficiency are from n and k averaged over the three principal polarisations, whose permittivities are the eigenvalues of the complex tensor. The electronic permittivity is the mean of those eigenvalues in the static limit, and so needn't be the mean index squared.", "Sunlight (AM1.5G) offers 2.0 mA/cm² above the band gap of 2.98 eV, of which a film 500 nm thick on a mirror, with no reflection at its front, absorbs 0.5 by direct transitions. With only the radiative loss of a perfect absorber with that gap, a film's efficiency would be 1.3%.", "In a magnet one shift for all transitions is crude, and those within an ion's own shell, which colour many such crystals, are missing. With Np, spin–orbit coupling could lower the edge by anything from almost nothing to about 1.2 eV, and no value from this spectrum is corrected for that. If p, d or f levels of Np form a band edge, spin–orbit coupling mixes them, which can brighten a weak or forbidden transition, though not one that parity forbids, and can shrink the spread between polarisations. The 4f electrons of Ho are held in the core, so every transition from or to them is missing, and the real crystal can absorb light below these onsets. r²SCAN+rVV10 misplaces the f levels of Np, so the transitions from or to them are unreliable.", "The order of its spins splits polarisations that the given structure makes alike, so the spread of the onsets is unsure, and the birefringence may owe something to that order.", "A weaker band lies below the main absorption, and the onset at 1 per μm may be either's.", "The remaining notes are on the crystal's structure and ground state.", "The magnetic order is undecided, since the states that were compared may fill their orbitals differently.", "The earlier builds can't add it with PAW files that hold 4f electrons in the core. The runs started from the ground state's moments, but not from its filling of the f orbitals, and may have ended in another. The two runs' gaps are 1.41 eV with the coupling and 1.59 eV without it, and the gap that is given adds that change to the ground state's own. The run with the coupling was started afresh, and also from the state without it. The starts ended within 0.1 meV per atom of each other, and the first is given."]}, "run_times": {"this_property": ["Our DFT code, HSE06 single point with band energies, 2 runs (30 atoms, 15 k-points, bands at 6 k-points, spin-polarised): 17 to 24 min each on 32 vCPUs (Intel Xeon).", "Our DFT code, PBEsol+U single point, 2 runs (30 atoms, 4 k-points, spin-polarised): 50 to 91 s each on 4 vCPUs (Intel Xeon).", "Our DFT code, PBEsol+U search for the lowest filling of the orbitals (30 atoms, 4 k-points, spin-polarised, light settings): 4.3 min on 4 vCPUs (Intel Xeon).", "Our DFT code, r²SCAN+rVV10 single point with independent-particle optics, 2 runs (30 atoms, 64 k-points, spin-polarised): 4.3 min (1 k-point for the optics, 108 empty bands) and 86 min (198 empty bands, k·p interpolation between the k-points) on 16 vCPUs (Intel Xeon).", "Together these used 47 vCPU-hours."]}}